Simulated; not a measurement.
{"formula": "RbH2PO4", "space_group": "I-42d", "property": "piezoelectric response", "method": {"name": "r²SCAN, from the Berry phases and stresses of strained cells, the Born charges and the vibrations at Γ, at 0 K", "program": "dft", "known_error": "In our tests of r²SCAN on three crystals like wurtzite, d₃₃ was 2 to 20% from the measured one, and a soft crystal's coefficients, or those whose electrons' and atoms' parts largely cancel, can be much further off."}, "notes": ["The remaining notes are on the crystal's structure and ground state.", "A real form can lie above another if it is made at high pressure or temperature. DFT can also misrank two forms, as r²SCAN puts rutile above anatase, and hcp Co above bcc.", "The gap in r²SCAN is typically 20 to 30% too narrow, by our tests."], "caution": "The crystal's structure or ground state is in some doubt; see the notes after the results.", "structure": {"cell": {"a": 7.565, "c": 7.265}, "sites": [["Rb", "4a", 0, 0, 0], ["H", "8d", 0.3639, 0.25, 0.125], ["P", "4b", 0, 0, 0.5], ["O", "16e", 0.0916, 0.6406, 0.8711]], "relaxed_in": "r²SCAN", "starting_structure": "a calculated one from the Materials Project"}, "values": {"largest_longitudinal_e_C_per_m2": null, "largest_longitudinal_d_pC_per_N": null, "largest_shear_d_pC_per_N": null, "size_of_hydrostatic_d_pC_per_N": null, "largest_longitudinal_g_mV_m_per_N": null, "largest_thickness_coupling_k2_percent": null, "largest_shear_thickness_coupling_k2_percent": null, "largest_clamped_film_e31f_C_per_m2": null, "largest_harvesting_figure_GPa": null, "e_C_per_m2": null, "d_pC_per_N": null}, "ground_state": {"method": "r²SCAN", "program": "dft", "energy_above_hull_meV_per_atom": 10, "magnetic_order": "none"}, "notes_on_the_results": {"notes": ["No reliable coefficients were found. A vibration at Γ is imaginary, at 761i cm⁻¹, so in r²SCAN the crystal would distort, unless zero-point motion or heat holds it. The response to a strain is given only at a minimum. That vibration's kinetic energy is 71% H and 20% P. Moving the atoms along the vibration at 761i cm⁻¹ would lower the space group to Fdd2.", "The remaining notes are on the crystal's structure and ground state.", "The crystal lies 10 meV per atom above another structure of this formula, one from the Materials Project in space group Fdd2."]}, "run_times": {"this_property": ["r²SCAN DFPT Γ-point phonons, permittivity and Born charges with their ground state (16 atoms, 45 k-points, further k-points of its own for the field's response): 33 s on 16 vCPUs (Intel Xeon)."]}}